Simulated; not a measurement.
{"molecule": "HfF4(NMe3)", "what": "How tetrafluoro(trimethylamine)hafnium ionises, takes up an electron and breaks into ions, in the gas", "formula": "C3H9F4HfN", "ligands": {"NMe3": "trimethylamine"}, "about": "Each species is calculated as one molecule in vacuum, in its lowest form found. Molecules are chosen to fill series, and some have never been made.", "series": ["The ions of MF4(NMe3), in the gas", "The ions of Hf(NMe3)X4, in the gas", "The ions of HfF4L (L neutral), in the gas", "Ions by the loss of F from MF4(NMe3), in the gas", "Ions by the loss of X from Hf(NMe3)X4, in the gas", "Ions by the loss of F from HfF4L (L neutral), in the gas", "Ions by the loss of NMe3 from MF4(NMe3), in the gas", "Ions by the loss of NMe3 from Hf(NMe3)X4, in the gas", "Ions by the loss of L from HfF4L (L neutral), in the gas"], "method": {"program": "PySCF 2.15.1, with density fitting. Our own code converges most of its orbitals, by direct minimisation, moves the atoms, and does some of its sums in a faster order.", "structures": "Relaxed in ωB97X-D3(BJ) and def2-TZVP (def2-SVP on C and H past 12 atoms), with core potentials beyond Kr, and with diffuse s and p functions for an anion. Differences of its forces gave the harmonic vibrations. Hirshfeld's charges and spins rest on spherical, spin-restricted Hartree–Fock atoms in their ground configurations, with fractional fillings.", "search": "A neutral's shapes, conformers and spins were searched with the learned potential OrbMol-v2, and then with DFT. Each ion was relaxed in its likely spins, first in def2-SVP, from the neutral's structure, from forms that the potential proposed and, with up to 8 atoms, from stretched and bent ones. It's the lowest form that any start reached, even if its bonds changed. Other isomers weren't searched for, and may lie lower. For HfF3(NMe3)⁻, a low form with other bonds that the search had passed over was then tried in ωB97M-V. Whatever its spin, such a further form is given only if, with the shared terms, it's over 0.05 eV below the first in ωB97M-V, and below it in another functional too.", "energies": "Differences of single points on those structures, with all electrons and scalar relativity (X2C), in x2c-TZVPPall with diffuse s, p and d functions (on H, x2c-TZVPall with a diffuse s). Each electronic state is the lowest found in ωB97X-D3(BJ), and the other methods start from it. Open shells are unrestricted, and so is a singlet where that was found to lower it. The main method is ωB97M-V, whose VV10 term is added after convergence, and B2GP-PLYP is a double hybrid. Each species has the spin that is lowest in ωB97M-V, unless all three other functionals put another lower. PBE0, and r²SCAN more so, tend to spread a hole or an extra electron too widely, which makes such ions too stable. An anion counts only if it holds its electron, in ωB97M-V and at its own structure, since the energy of one that doesn't depends on the basis.", "shared_terms": "Every method's value includes the same spin–orbit shift, from two-component X2C with Boettger's screening, in a split-valence basis, with 30% exact and 70% non-collinear Slater exchange, whose spin part is scaled where a transition metal's spin would otherwise change. In tests that scaling itself lowered a state by up to 0.14 eV (2% of an ionisation energy), and which states had it isn't recorded. The shift can also miss much of a degenerate level's lowering, which matters most in small radicals of heavy metals. Adiabatic values and thresholds are for 0 K, with the same unscaled zero-point energies. Vertical ones have none. An affinity is positive where the anion lies below the neutral.", "neutrals_whose_search_was_refined_in_PBE0-D3(BJ)_in_dft": ["HfF4(NMe3)", "HfF4", "NMe3"]}, "checks_against_measurements": ["On 24 measured vertical ionisation energies of transition metals' compounds (d⁰ and d¹⁰ halides and oxides, metallocenes and two carbonyls), ωB97M-V is off by a mean of 0.22 eV (2.3%), which passes the limit of 5% that was set beforehand, as do its trends. It had no case like this one, so this counts as unchecked.", "On 23 measured adiabatic ionisation energies of transition metals' compounds (small oxides, carbonyls, Cp compounds and three monofluorides), ωB97M-V is off by a mean of 0.22 eV (2.9%), which passes the limit of 5% that was set beforehand, as do its trends. It had no case like this one, so this counts as unchecked.", "On 36 measured adiabatic electron affinities of transition metals' compounds (mostly oxides and carbonyls, with only two halides), ωB97M-V is off by a mean of 0.20 eV (9.8%), which passes the limit of 12% that was set beforehand, as do its trends. It had no case like this one, so this counts as unchecked.", "On 14 measured vertical detachment energies (two thirds of them of metal halides' closed-shell anions), ωB97M-V is off by a mean of 0.13 eV (2.7%), but that is too few to judge. It gave no value for 1 more. Its mean signed error is -2.0%, and its largest is 0.22 eV. Its differences between related molecules are 17% off, and 5 of the 5 that are clearly not zero have the right sign. The other methods' mean errors are PBE0-D3(BJ) 11.1% on 14, r²SCAN-D4 15.0% on 14, B2GP-PLYP-D3(BJ) 5.4% on 14, CCSD(T) 1.2% on 14.", "On 16 measured thresholds of dissociative ionisation (of halomethanes, three hydrides and three carbonyls), ωB97M-V is off by a mean of 0.25 eV (2.1%), which passes the limit of 3% that was set beforehand, as do its trends. It had no case like this one, so this counts as unchecked.", "Vertical affinities and the other thresholds have no check of their own."], "check_of_the_search": "120 of these molecules, of up to 25 atoms, were drawn at random and calculated again from other starts, with twice the search. Of 63 main-group ones, 59 kept their ionisation energies and adiabatic affinity within 0.05 eV (about 0.5% of an ionisation energy), and in 1 a value changed by over 0.2 eV or only one search found the ion. Of 57 with a transition metal, 54 kept their ionisation energies and adiabatic affinity within 0.05 eV (about 0.5% of an ionisation energy), and in none a value changed by over 0.2 eV or only one search found the ion.", "check_in_a_second_code": "Psi4 1.11 repeated ωB97M-V's single points for 56 small molecules drawn at random, from its own first guess and with no search for the electronic state. Of 99 adiabatic ionisation energies and affinities, 88 agree within 0.02 eV (about 0.2% of an ionisation energy, or 1% of an affinity), and 9 differ by over 0.1 eV. In 8 of those Psi4's total energies are the higher, as they would be if it stopped in a higher state. The median difference is 0.3 meV. ", "ionisation": {"vertical_ionisation_energy": {"eV": {"ωB97M-V": 10.83, "PBE0-D3(BJ)": 10.59, "r²SCAN-D4": 10.32, "B2GP-PLYP-D3(BJ)": 10.85}, "agreement": "They agree on its sign, and span 0.53 eV (5% of ωB97M-V's).", "of_which_eV": {"spin–orbit": 0.0}}, "adiabatic_ionisation_energy": {"the_ion_is": "loosely held pieces", "eV": {"ωB97M-V": 8.76, "PBE0-D3(BJ)": 8.49, "r²SCAN-D4": 8.46, "B2GP-PLYP-D3(BJ)": 8.81}, "agreement": "They agree on its sign, and span 0.35 eV (4% of ωB97M-V's).", "of_which_eV": {"zero-point": -0.11, "spin–orbit": 0.0}}, "the_ion's_relaxation_from_the_neutral's_structure_in_ωB97M-V_eV": -1.96, "the_orbital_that_is_emptied_in_ωB97M-V": {"percent_on": {"N 2p": 55, "H 1s": 20, "C 2p": 10, "F 2p": 6}, "rms_radius_Å": 1.8, "without_that_electron_it_is_a": "doublet"}, "notes": ["HfF4(NMe3)⁺ has 1 stretched or broken Hf–N bond (4.29 Å). Without the long bond, its pieces are HfF4 (Hirshfeld charge +0.07) and C3H9N (Hirshfeld charge +0.93).", "A spectrum is unlikely to show the adiabatic value, since that form is so unlike the neutral, and a barrier may lie between them."]}, "attachment": {"adiabatic_electron_affinity": {"eV": {"ωB97M-V": -0.44, "PBE0-D3(BJ)": -0.4, "r²SCAN-D4": -0.37, "B2GP-PLYP-D3(BJ)": -0.42}, "agreement": "They agree on its sign, and span 0.07 eV (16% of ωB97M-V's).", "of_which_eV": {"zero-point": 0.05, "spin–orbit": -0.03}}, "anion's_vertical_detachment_energy": {"eV": {"ωB97M-V": 1.35, "PBE0-D3(BJ)": 1.42, "r²SCAN-D4": 1.41, "B2GP-PLYP-D3(BJ)": 1.38}, "agreement": "They agree on its sign, and span 0.07 eV (5% of ωB97M-V's).", "of_which_eV": {"spin–orbit": 0.01}}, "the_extra_electron's_orbital_in_the_relaxed_anion_in_ωB97M-V": {"percent_on": {"Hf 6s": 42, "Hf 5d": 34, "N 2p": 6, "beyond the free atoms' filled and partly filled shells": 14}, "rms_radius_Å": 2.1, "without_that_electron_it_is_a": "singlet"}, "notes": ["At the neutral's structure, HfF4(NMe3)⁻ isn't bound in these calculations, so no vertical affinity is given.", "In ωB97M-V the anion lies above the neutral and a free electron, so it's at best metastable.", "With its dipole of 5.8 D in ωB97M-V, the neutral may hold an electron very weakly at its own structure, farther out than these bases reach."]}, "breaking": {"a_threshold_is": "The least energy that an electron has to bring, for two parts at rest in their lowest forms. An ion can appear later than that, since no barrier or rate of breaking is calculated, and attachment happens only at the molecule's resonances, which aren't calculated either. A negative threshold means that the step gives out energy. To break a bond into neutrals or an ion pair, an electron usually has to excite the molecule first, which can take several eV more than the energy given. Only the breaks that are listed were calculated, and another, such as one within a ligand or the loss of H2 or HX, may need less.", "breaks": [{"parts": [{"species": "HfF3(NMe3)", "name": "trifluoro(trimethylamine)hafnium", "spins": {"HfF3(NMe3)": "doublet", "HfF3(NMe3)⁺": "singlet", "HfF3(NMe3)⁻": "singlet"}, "in_ωB97M-V_eV": {"adiabatic ionisation energy": 5.29, "adiabatic electron affinity": 0.47}}, {"species": "F", "name": "fluorine atom", "spins": {"F": "doublet", "F⁺": "triplet", "F⁻": "singlet"}, "in_ωB97M-V_eV": {"adiabatic ionisation energy": 17.43, "adiabatic electron affinity": 3.34}}], "thresholds": [{"bond dissociation energy at 0 K": "HfF4(NMe3) → HfF3(NMe3) + F", "eV": {"ωB97M-V": 7.09, "PBE0-D3(BJ)": 6.86, "r²SCAN-D4": 7.0, "B2GP-PLYP-D3(BJ)": 7.07}, "agreement": "They agree on its sign, and span 0.23 eV (3% of ωB97M-V's).", "of_which_eV": {"zero-point": -0.08, "spin–orbit": 0.02}}, {"dissociative ionisation": "e⁻ + HfF4(NMe3) → HfF3(NMe3)⁺ + F + 2 e⁻", "eV": {"ωB97M-V": 12.38, "PBE0-D3(BJ)": 12.17, "r²SCAN-D4": 12.35, "B2GP-PLYP-D3(BJ)": 12.34}, "agreement": "They agree on its sign, and span 0.21 eV (2% of ωB97M-V's).", "of_which_eV": {"zero-point": -0.07, "spin–orbit": -0.02}, "dissociation_energy_of_HfF4(NMe3)⁺_into_these_in_ωB97M-V_eV": 3.62}, {"dissociative ionisation": "e⁻ + HfF4(NMe3) → HfF3(NMe3) + F⁺ + 2 e⁻", "eV": {"ωB97M-V": 24.52, "PBE0-D3(BJ)": 24.29, "r²SCAN-D4": 24.53, "B2GP-PLYP-D3(BJ)": 24.44}, "agreement": "They agree on its sign, and span 0.24 eV (1% of ωB97M-V's).", "of_which_eV": {"zero-point": -0.08, "spin–orbit": 0.02}, "dissociation_energy_of_HfF4(NMe3)⁺_into_these_in_ωB97M-V_eV": 15.76}, {"dissociative attachment": "e⁻ + HfF4(NMe3) → HfF3(NMe3)⁻ + F", "eV": {"ωB97M-V": 6.61, "PBE0-D3(BJ)": 6.49, "r²SCAN-D4": 6.68, "B2GP-PLYP-D3(BJ)": 6.6}, "agreement": "They agree on its sign, and span 0.19 eV (3% of ωB97M-V's).", "of_which_eV": {"zero-point": -0.12, "spin–orbit": 0.04}, "dissociation_energy_of_HfF4(NMe3)⁻_into_these_in_ωB97M-V_eV": 6.18}, {"dissociative attachment": "e⁻ + HfF4(NMe3) → HfF3(NMe3) + F⁻", "eV": {"ωB97M-V": 3.75, "PBE0-D3(BJ)": 3.64, "r²SCAN-D4": 3.72, "B2GP-PLYP-D3(BJ)": 3.71}, "agreement": "They agree on its sign, and span 0.11 eV (3% of ωB97M-V's).", "of_which_eV": {"zero-point": -0.08, "spin–orbit": 0.02}, "dissociation_energy_of_HfF4(NMe3)⁻_into_these_in_ωB97M-V_eV": 3.32}, {"ion pair": "e⁻ + HfF4(NMe3) → HfF3(NMe3)⁺ + F⁻ + e⁻", "eV": {"ωB97M-V": 9.05, "PBE0-D3(BJ)": 8.95, "r²SCAN-D4": 9.06, "B2GP-PLYP-D3(BJ)": 8.99}, "agreement": "They agree on its sign, and span 0.11 eV (1% of ωB97M-V's).", "of_which_eV": {"zero-point": -0.07, "spin–orbit": -0.02}}]}, {"parts": [{"species": "HfF4", "name": "hafnium tetrafluoride", "spins": {"HfF4": "singlet", "HfF4⁺": "doublet", "HfF4⁻": "doublet"}, "in_ωB97M-V_eV": {"adiabatic ionisation energy": 14.04, "adiabatic electron affinity": 0.38}}, {"species": "NMe3", "name": "trimethylamine", "spins": {"NMe3": "singlet", "NMe3⁺": "doublet"}, "in_ωB97M-V_eV": {"adiabatic ionisation energy": 7.72}, "notes": ["No form of NMe3⁻ was found that holds its electron and lies less than 1 eV above NMe3, in ωB97X-D3(BJ) and without zero-point energy."]}], "thresholds": [{"bond dissociation energy at 0 K": "HfF4(NMe3) → HfF4 + NMe3", "eV": {"ωB97M-V": 1.25, "PBE0-D3(BJ)": 1.14, "r²SCAN-D4": 1.19, "B2GP-PLYP-D3(BJ)": 1.33}, "agreement": "They agree on its sign, and span 0.19 eV (15% of ωB97M-V's).", "of_which_eV": {"zero-point": -0.09, "spin–orbit": -0.01}}, {"dissociative ionisation": "e⁻ + HfF4(NMe3) → HfF4⁺ + NMe3 + 2 e⁻", "eV": {"ωB97M-V": 15.28, "PBE0-D3(BJ)": 15.01, "r²SCAN-D4": 14.92, "B2GP-PLYP-D3(BJ)": 15.58}, "agreement": "They agree on its sign, and span 0.66 eV (4% of ωB97M-V's).", "of_which_eV": {"zero-point": -0.11, "spin–orbit": 0.02}, "dissociation_energy_of_HfF4(NMe3)⁺_into_these_in_ωB97M-V_eV": 6.52}, {"dissociative ionisation": "e⁻ + HfF4(NMe3) → HfF4 + NMe3⁺ + 2 e⁻", "eV": {"ωB97M-V": 8.97, "PBE0-D3(BJ)": 8.7, "r²SCAN-D4": 8.66, "B2GP-PLYP-D3(BJ)": 9.03}, "agreement": "They agree on its sign, and span 0.37 eV (4% of ωB97M-V's).", "of_which_eV": {"zero-point": -0.14, "spin–orbit": -0.01}, "dissociation_energy_of_HfF4(NMe3)⁺_into_these_in_ωB97M-V_eV": 0.21}, {"dissociative attachment": "e⁻ + HfF4(NMe3) → HfF4⁻ + NMe3", "eV": {"ωB97M-V": 0.87, "PBE0-D3(BJ)": 0.73, "r²SCAN-D4": 0.76, "B2GP-PLYP-D3(BJ)": 0.92}, "agreement": "They agree on its sign, and span 0.19 eV (22% of ωB97M-V's).", "of_which_eV": {"zero-point": -0.14, "spin–orbit": 0.04}, "dissociation_energy_of_HfF4(NMe3)⁻_into_these_in_ωB97M-V_eV": 0.43}, {"ion pair": "e⁻ + HfF4(NMe3) → HfF4⁻ + NMe3⁺ + e⁻", "eV": {"ωB97M-V": 8.59, "PBE0-D3(BJ)": 8.29, "r²SCAN-D4": 8.23, "B2GP-PLYP-D3(BJ)": 8.62}, "agreement": "They agree on its sign, and span 0.39 eV (5% of ωB97M-V's).", "of_which_eV": {"zero-point": -0.18, "spin–orbit": 0.04}}]}], "notes": ["In ωB97M-V the lowest dissociative ionisation here is e⁻ + HfF4(NMe3) → HfF4 + NMe3⁺ + 2 e⁻, at 8.97 eV. It's the lowest in the other methods too.", "In ωB97M-V the lowest dissociative attachment here is e⁻ + HfF4(NMe3) → HfF4⁻ + NMe3, at 0.87 eV. It's the lowest in the other methods too."]}, "structures": [{"species": "HfF4(NMe3)", "spin": "singlet", "in_ωB97X-D3(BJ)": {"parts": [{"part": "Hf", "count": 1, "Hirshfeld_charge_e": 0.87}, {"part": "F", "count": 4, "distances_Å": {"Hf–F": 1.93}, "Hirshfeld_charge_e": -0.28}, {"part": "NMe3", "count": 1, "distances_Å": {"Hf–N": 2.407}, "Hirshfeld_charge_e": 0.28}], "angles_degrees": {"F–Hf–F": [99, 118], "F–Hf–N": [81, 180]}, "zero_point_energy_eV": 3.601, "atoms_Å": "Hf 0.000 0.000 0.000; F -0.552 1.476 -1.114; F 0.502 0.386 1.824; F 1.761 -0.271 -0.731; F -0.744 -1.740 -0.383; C -2.289 1.716 1.449; N -2.200 0.344 0.915; C -2.426 -0.633 1.997; C -3.201 0.153 -0.151; H -1.529 1.853 2.230; H -3.289 1.901 1.881; H -2.108 2.434 0.638; H -2.342 -1.650 1.592; H -1.668 -0.491 2.779; H -3.430 -0.500 2.437; H -3.015 0.874 -0.959; H -3.118 -0.866 -0.551; H -4.222 0.306 0.242"}}, {"species": "HfF4(NMe3)⁺", "spin": "doublet", "⟨S²⟩_in_ωB97M-V": 0.75, "starts_relaxed": {"by the learned potential": 22, "by DFT": 3}, "in_ωB97X-D3(BJ)": {"parts": [{"part": "Hf", "count": 1, "Hirshfeld_charge_e": 1.09, "Hirshfeld_spin": 0.0}, {"part": "F", "count": 2, "distances_Å": {"Hf–F": 1.889}, "Hirshfeld_charge_e": -0.25, "Hirshfeld_spin": 0.0}, {"part": "F", "count": 2, "distances_Å": {"Hf–F": 1.922}, "Hirshfeld_charge_e": -0.26, "Hirshfeld_spin": 0.0}, {"part": "NMe3", "count": 1, "distances_Å": {"Hf–N": 4.289}, "Hirshfeld_charge_e": 0.93, "Hirshfeld_spin": 0.99}], "angles_degrees": {"F–Hf–F": [99, 111, 114], "F–Hf–N": [47, 52, 122, 124]}, "zero_point_energy_eV": 3.492, "atoms_Å": "Hf 0.000 0.000 0.000; F -0.379 -0.012 -1.851; F 1.599 -0.998 0.377; F -1.430 -0.598 1.081; F 0.598 1.734 0.564; C 3.814 2.418 0.927; N 3.863 1.097 1.508; C 3.113 0.839 2.717; C 4.632 0.026 0.922; H 2.781 2.604 0.580; H 4.038 3.161 1.711; H 4.525 2.502 0.097; H 2.801 -0.214 2.741; H 2.249 1.515 2.771; H 3.776 1.035 3.581; H 3.921 -0.681 0.452; H 5.332 0.416 0.175; H 5.164 -0.517 1.720"}}, {"species": "HfF4(NMe3)⁻", "spin": "doublet", "⟨S²⟩_in_ωB97M-V": 0.75, "starts_relaxed": {"by the learned potential": 22, "by DFT": 2}, "in_ωB97X-D3(BJ)": {"parts": [{"part": "Hf", "count": 1, "Hirshfeld_charge_e": 0.32, "Hirshfeld_spin": 0.92}, {"part": "F", "count": 4, "distances_Å": {"Hf–F": 1.99}, "Hirshfeld_charge_e": -0.34, "Hirshfeld_spin": 0.01}, {"part": "NMe3", "count": 1, "distances_Å": {"Hf–N": 2.584}, "Hirshfeld_charge_e": 0.05, "Hirshfeld_spin": 0.05}], "angles_degrees": {"F–Hf–F": [88, 90, 164, 165], "F–Hf–N": [78, 82, 83, 85]}, "zero_point_energy_eV": 3.553, "atoms_Å": "Hf 0.000 0.000 0.000; F -0.093 1.952 -0.377; F -0.128 0.387 1.954; F -0.433 -0.322 -1.912; F -0.428 -1.912 0.353; C -2.811 1.621 0.779; N -2.552 0.258 0.313; C -2.981 -0.713 1.321; C -3.214 0.008 -0.966; H -2.244 1.796 1.704; H -3.894 1.776 0.970; H -2.458 2.339 0.028; H -2.750 -1.728 0.972; H -2.418 -0.538 2.247; H -4.070 -0.621 1.520; H -2.843 0.719 -1.716; H -2.960 -1.003 -1.316; H -4.316 0.104 -0.873"}}], "run_times": ["ωB97X-D3(BJ) relaxations of a neutral species, with its vibrations, and its single points in four functionals and with spin–orbit coupling, and its ions at that structure, its Hartree–Fock orbitals and its dipole in small fields, in PySCF, 2 runs (17 to 18 atoms): 1,332 to 1,512 s each on 8 vCPUs (AMD EPYC).", "search over the ions' shapes, conformers and spins, with the learned potential OrbMol-v2, 4 runs (5 to 18 atoms): 17 to 76 s each on 4 vCPUs (AMD EPYC).", "ωB97X-D3(BJ) relaxations of a cation, with its vibrations, and its single points in four functionals and with spin–orbit coupling, in PySCF, 2 runs (17 to 18 atoms): 824 to 2,230 s each on 8 vCPUs (AMD EPYC).", "ωB97X-D3(BJ) relaxations of an anion, with its vibrations, and its single points in four functionals and with spin–orbit coupling, in PySCF, 2 runs (17 to 18 atoms): 1,390 to 1,601 s each on 8 vCPUs (AMD EPYC).", "search over shapes, conformers and spins, with the learned potential OrbMol-v2 (17 atoms): 42 s on 4 vCPUs (Intel Xeon).", "ωB97X-D3(BJ) relaxations of an anion, with a single point in ωB97M-V, in PySCF (17 atoms): 86 s on 8 vCPUs (AMD EPYC).", "ωB97X-D3(BJ) relaxations of a neutral species, with its vibrations, and its single points in four functionals and with spin–orbit coupling, and its ions at that structure, its Hartree–Fock orbitals and its dipole in small fields, in PySCF, 3 runs (1 to 13 atoms): 14 to 573 s each on 4 vCPUs (AMD EPYC).", "ωB97X-D3(BJ) relaxations of a cation, with its vibrations, and its single points in four functionals and with spin–orbit coupling, in PySCF, 3 runs (1 to 13 atoms): 10 to 1,082 s each on 4 vCPUs (AMD EPYC).", "ωB97X-D3(BJ) relaxations of an anion, with its vibrations, and its single points in four functionals and with spin–orbit coupling, in PySCF, 2 runs (1 to 5 atoms): 13 to 763 s each on 4 vCPUs (AMD EPYC).", "ωB97X-D3(BJ) relaxations of an anion, in PySCF (13 atoms): 129 s on 4 vCPUs (AMD EPYC)."]}